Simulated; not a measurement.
{"molecule": "SiMe2I", "what": "The cross section and rate for the ionisation of iododimethylsilicon by electrons, with its polarisability, in the gas", "formula": "C2H6ISi", "ligands": {"Me": "methyl"}, "about": "Each species is calculated as one molecule in vacuum, in its lowest form found. Molecules are chosen to fill series, and some have never been made.", "series": ["The ions of MMe2I, in the gas", "The ions of SiIX2, in the gas", "The ions of SiMe2X, in the gas", "The ions of SiMeₙI, in the gas", "The ions of SiMe₃₋ₙIₙ, in the gas", "The ions of SiMe2Iₙ, in the gas"], "method": {"structure": "The lowest form found of the neutral, a doublet, from starts that the learned potential OrbMol-v2 proposed. It was relaxed in ωB97X-D3(BJ), in PySCF.", "cross_section": "The binary-encounter-Bethe (BEB) model of Kim and Rudd (Phys. Rev. A 50, 3954), a formula with no fitted constant, on the binding and kinetic energies of Hartree–Fock orbitals from PySCF 2.15.1. Those are in def2-TZVP. The level with the largest share (90%) of the orbital that ωB97X-D3(BJ)'s ion lacks is moved to ωB97M-V's vertical ionisation energy, as is any that lies above that, and the others keep Hartree–Fock's energies, which are often too deep. The rates depend strongly on those levels, so they're rougher than the peak. It's the total over all the ions that a collision gives, but leaves out excitation followed by autoionisation. Orbitals of like energies are listed together. Atoms beyond Ne have that basis uncontracted, and SBKJC core potentials, after Huo and Kim (Chem. Phys. Lett. 319, 576). Ionisation from those cores is left out.", "on_G₀W₀'s_levels": "The same sum, on ωB97X-D3(BJ)'s orbitals in that basis, with their binding energies from PySCF's G₀W₀ (density-fitted, by analytic continuation), and with no level moved. Each estimates a band of the photoelectron spectrum, without spin–orbit coupling, though beyond about 20 eV a real band often breaks up into satellites. Levels that DFT puts deeper than 40 eV only keep DFT's energies, and are marked so. A level's make-up is Löwdin's, in the free atoms' orbitals. Each spin has levels of its own, which only roughly stand for the ion's multiplets.", "dipole_and_polarisability": "ωB97M-V without its VV10 term, in PySCF, with all electrons in x2c-TZVPPall and diffuse functions. The polarisability is the electronic part alone, from the dipole in small static fields."}, "checks_against_measurements": ["On 13 measured peak cross sections of main-group molecules (etchants, CO2 and halides of Si, Ga, Ge and Sn), BEB on Hartree–Fock's levels is off by a mean of 1.54 Å² (20.6%), and it misses the limits that were set beforehand (20% in values, 50% in their differences, and 85% of those with the right sign). Its mean signed error is -9.8%, and its largest is 3.71 Å². Its differences between related molecules are 38% off, and 10 of the 11 that are clearly not zero have the right sign. On those 13, BEB on G₀W₀'s levels is off by 22.7%, and misses the limits too. On 7 more (alcohols, oxides of nitrogen and C2H2), which are too few to judge, the two are off by 12.5% and 20.6%, or 16.1% and 19.5% with a rough value for SiMe4.", "The rates, and the cross sections away from the peak, aren't checked.", "On 240 measured photoelectron bands up to 20 eV, of 50 small closed-shell molecules with no metal (matched in order), G₀W₀ is off by a mean of 0.24 eV (1.6%) and at most 1.0 eV, which passes the limit of 3% that was set beforehand. On 58 measured first bands of closed shells, many with heavy atoms, G₀W₀ is off by a mean of 0.15 eV (1.3%) and at most 0.5 eV, which passes the limit of 3% that was set beforehand. Radicals' aren't checked.", "On 16 measured polarisabilities (of hydrides, halides, three metallocenes and OsO4), ωB97M-V is off by a mean of 0.31 Å³ (3.6%), which passes the limit of 6% that was set beforehand, as do its trends. It had no case like this one, so this counts as unchecked."], "vertical_ionisation_energy_eV": {"ωB97M-V": 7.52, "PBE0-D3(BJ)": 7.64, "r²SCAN-D4": 7.64, "B2GP-PLYP-D3(BJ)": 7.56, "CCSD(T)": 7.59}, "Hartree–Fock_orbitals_[binding_eV,kinetic_eV,electrons]": [[8.5, 16.7, 1, "moved to the ionisation energy"], [9.9, 14.6, 2], [10.1, 12.8, 1], [10.6, 13.3, 1], [11.6, 17.8, 1], [11.9, 18.4, 1], [12.4, 26.1, 1], [12.7, 26.6, 1], [15.3, 25.8, 4], [15.7, 24.0, 3], [15.9, 23.6, 1], [16.5, 18.6, 1], [17.6, 16.7, 1], [24.1, 11.8, 2], [25.6, 33.3, 2], [26.6, 28.1, 2], [305.3, 435.9, 4]], "BEB_cross_section_Å²": {"8 eV": 0.0912, "10 eV": 0.486, "12 eV": 1.57, "15 eV": 3.57, "20 eV": 7.05, "30 eV": 11.4, "50 eV": 14.3, "70 eV": 14.4, "100 eV": 13.5, "200 eV": 10.0, "500 eV": 5.62, "1000 eV": 3.34}, "its_peak": {"eV": 61, "Å²": 14.5}, "BEB_rate_coefficient_for_Maxwellian_electrons_m³_per_s": {"kT = 2 eV": {"value": 8.5e-16, "with_the_methods'_highest_and_lowest_ionisation_energies": [8.1e-16, 8.5e-16]}, "kT = 3 eV": {"value": 5.2e-15, "with_the_methods'_highest_and_lowest_ionisation_energies": [5.1e-15, 5.2e-15]}, "kT = 5 eV": {"value": 2.8e-14, "with_the_methods'_highest_and_lowest_ionisation_energies": [2.7e-14, 2.8e-14]}, "kT = 10 eV": {"value": 1.2e-13, "with_the_methods'_highest_and_lowest_ionisation_energies": [1.2e-13, 1.2e-13]}}, "on_G₀W₀'s_levels": {"G₀W₀_levels_[binding_eV,kinetic_eV,electrons,make-up]": [[7.9, 17.3, 1, "49% Si 3p, 23% I 5p"], [9.6, 15.4, 2, "90% I 5p"], [9.8, 13.0, 1, "93% I 5p"], [10.1, 13.5, 1, "82% I 5p"], [11.1, 18.6, 1, "56% I 5p"], [11.4, 18.9, 1, "53% I 5p, 20% C 2p"], [11.8, 26.6, 2, "62% C 2p"], [14.4, 26.3, 4, "59% C 2p, 36% H 1s"], [14.9, 24.1, 4, "57% C 2p, 33% H 1s"], [15.4, 18.0, 1, "43% C 2p, 28% Si 3s"], [16.0, 17.1, 1, "39% C 2p, 33% Si 3s"], [21.0, 14.5, 2, "72% I 5s"], [22.6, 34.2, 2, "52% C 2s, 37% H 1s"], [23.1, 25.8, 2, "42% C 2s, 29% H 1s"], [279.4, 435.5, 4, "99% C 1s", "DFT's"]], "BEB_cross_section_Å²": {"8 eV": 0.0102, "10 eV": 0.436, "12 eV": 1.68, "15 eV": 3.91, "20 eV": 7.83, "30 eV": 12.6, "50 eV": 15.6, "70 eV": 15.6, "100 eV": 14.5, "200 eV": 10.8, "500 eV": 6.01, "1000 eV": 3.57}, "its_peak": {"eV": 60, "Å²": 15.8}, "BEB_rate_coefficient_for_Maxwellian_electrons_m³_per_s": {"kT = 2 eV": 8.4e-16, "kT = 3 eV": 5.5e-15, "kT = 5 eV": 3e-14, "kT = 10 eV": 1.3e-13}, "agreement": "Its first level, at 7.93 eV, is 5% above ωB97M-V's vertical ionisation energy without its spin–orbit shift. Its peak is 9% above that on Hartree–Fock's levels, and its rate at kT = 3 eV is 6% above theirs."}, "in_ωB97M-V": {"dipole_moment_D": 2.21, "mean_polarisability_Å³": 13.9}, "atoms_in_ωB97X-D3(BJ)_Å": "Si 0.000 0.000 0.000; C 0.898 -0.132 -1.640; H 0.186 -0.326 -2.447; H 1.418 0.808 -1.853; H 1.635 -0.936 -1.622; C -1.212 1.430 0.003; H -0.684 2.362 -0.217; H -1.700 1.530 0.974; H -1.980 1.276 -0.761; I 1.649 0.384 1.753", "run_times": ["ωB97X-D3(BJ) relaxations of a neutral species, with its vibrations, and its single points in four functionals and with spin–orbit coupling, and its ions at that structure, its Hartree–Fock orbitals and its dipole in small fields, in PySCF (10 atoms): 619 s on 4 vCPUs (AMD EPYC).", "ωB97X-D3(BJ) single points of a neutral and its cation, with the neutral's Hartree–Fock orbitals and G0W0 levels, in PySCF (10 atoms): 49 s on 4 vCPUs (AMD EPYC)."]}